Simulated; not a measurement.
{"formula": "La3Ir5Al6", "space_group": "Pmmn", "property": "relaxed structure and formation energy", "method": {"name": "r²SCAN", "program": "our DFT code", "known_error": "On alloys and other crystals with few anions or none in our tests, it missed measured formation enthalpies by 0.05 eV per atom and volumes by 1.5% on average. Its competing phases and elements may have used any of our builds. Put on one zero, their energies agreed within 0.13 meV per atom in nine of ten, but about one magnetic run in fifty ended in another state."}, "notes": ["The values with spin–orbit coupling rest on a further run, with no atom moved. All the others leave it out. In our tests on six compounds, our DFT code and VASP differed by 0.01 eV per atom on average in the coupling's effect on the formation energy.", "The hull is built from a list of measured and predicted phases of these elements, in the same method. Most of those were relaxed by a learned potential and then loosely by DFT, which in a few left the potential's cell as it was.", "In our tests the cohesive energies of 22 transition metals missed by 0.4 eV per atom on average, and a compound carries its elements' errors in proportion.", "The states at the Fermi level are averaged over about 0.1 eV.", "A label such as La1 counts that element's sites, in the structure's order.", "The formation energy is relative to double hcp La, fcc Ir and fcc Al.", "Our list of phases has no other structure of this formula, so none was compared."], "values": {"formation_energy_eV_per_atom": -0.874, "energy_above_hull_meV_per_atom": 65, "cohesive_energy_eV_per_atom": 5.8, "band_gap_eV": 0.0, "states_at_fermi_level_per_eV_per_atom": 0.49, "unenhanced_sommerfeld_coefficient_mJ_per_K2_per_mol_of_atoms": 1.16, "density_g_per_cm3": 9.71, "volume_Å3_per_atom": 18.81, "magnetic_order": "none", "formation_energy_with_spin_orbit_eV_per_atom": -0.862, "band_gap_with_spin_orbit_eV": 0.0, "states_at_fermi_level_with_spin_orbit_per_eV_per_atom": 0.51, "dimensions_of_bonding": 3, "is_polar": false, "nearest_neighbours_Å": {"Ir–Al": 2.52, "La–Ir": 3.05}, "neighbours": {"La1": "6 Ir (2 at 3.06 and 4 at 3.20 Å), 10 Al at 3.45 to 3.70 Å and 2 La at 3.92 Å", "La2": "6 Ir (2 at 3.05, 2 at 3.13 and 2 at 3.29 Å), 8 Al at 3.07 to 3.25 Å and 1 La at 3.92 Å [2 more Ir at 3.75 to 3.87 Å]", "Ir1": "6 Al (2 at 2.62, 2 at 2.66 and 2 at 3.05 Å), 2 Ir at 2.93 Å and 4 La at 3.29 Å", "Ir2": "5 Al (2 at 2.54, 2 at 2.56 and 1 at 2.60 Å), 2 Ir at 2.87 and 2.93 Å and 3 La (1 at 3.06 and 2 at 3.13 Å)", "Ir3": "5 Al at 2.52 to 3.00 Å and 4 La (2 at 3.05 and 2 at 3.20 Å)", "Al1": "6 Ir (4 at 2.54 and 2 at 3.05 Å), 2 Al at 2.81 Å and 4 La (2 at 3.07 and 2 at 3.65 Å)", "Al2": "4 Ir (2 at 2.57 and 2 at 2.62 Å), 4 Al at 2.85 Å and 2 La at 3.25 Å", "Al3": "4 Ir (2 at 2.52, 1 at 2.66 and 1 at 2.74 Å), 2 Al at 2.85 Å and 4 La (2 at 3.13, 1 at 3.24 and 1 at 3.45 Å) [2 more Al at 3.28 Å]", "Al4": "4 Ir (2 at 2.56, 1 at 2.60 and 1 at 3.00 Å), 3 Al (1 at 2.81 and 2 at 2.99 Å) and 5 La (2 at 3.14, 1 at 3.24 and 2 at 3.53 Å)"}, "lowest_mixture_of_other_formulas": [{"formula": "LaIr2Al2", "space_group": "P4/nmm", "share_of_atoms": 0.655, "formation_energy_eV_per_atom": -0.966, "structure_is_from": "OQMD"}, {"formula": "LaIrAl", "space_group": "Pnma", "share_of_atoms": 0.179, "formation_energy_eV_per_atom": -0.888, "structure_is_by_analogy": true}, {"formula": "La2Ir3Al9", "space_group": "Cmcm", "share_of_atoms": 0.167, "formation_energy_eV_per_atom": -0.887, "structure_is_from": "the Materials Project"}], "energy_above_that_mixture_meV_per_atom": 65}, "structure": {"origin_choice": 2, "cell": {"a": 4.139, "b": 12.833, "c": 9.917}, "sites": [["La", "2a", 0.25, 0.25, 0.2274], ["La", "4e", 0.25, 0.5545, 0.255], ["Ir", "2a", 0.25, 0.25, 0.6978], ["Ir", "4e", 0.25, 0.1383, 0.955], ["Ir", "4e", 0.25, 0.596, 0.6294], ["Al", "2b", 0.25, 0.75, 0.0761], ["Al", "2b", 0.25, 0.75, 0.4638], ["Al", "4e", 0.25, 0.0986, 0.5151], ["Al", "4e", 0.25, 0.5631, 0.9285]], "relaxed_in": "r²SCAN", "before_relaxation": {"source": "a calculated one from the Alexandria database", "space_group": "Pmmn", "origin_choice": 2, "cell": {"a": 4.183, "b": 12.92, "c": 9.832}, "sites": [["La", "2a", 0.25, 0.25, 0.2289], ["La", "4e", 0.25, 0.5564, 0.2537], ["Ir", "2a", 0.25, 0.25, 0.6975], ["Ir", "4e", 0.25, 0.1379, 0.956], ["Ir", "4e", 0.25, 0.594, 0.6325], ["Al", "2b", 0.25, 0.75, 0.0709], ["Al", "2b", 0.25, 0.75, 0.4672], ["Al", "4e", 0.25, 0.0983, 0.5144], ["Al", "4e", 0.25, 0.5639, 0.9236]]}}, "notes_on_the_results": {"notes": ["DFT reaches this structure both by itself and after a learned potential has taken the relaxation's first steps. No distortion of lower symmetry was looked for, except any that an order of spins or orbitals brings, so the crystal may be unstable against one.", "No lower state came from starting with parallel or opposed spins."]}, "run_times": {"relaxation_and_ground_state": ["The learned potential PET-MAD, first guess at the structure, which DFT may not use (28 atoms): 10 s on 4 vCPUs (AMD EPYC).", "Our DFT code, r²SCAN single point, 2 runs (28 atoms, 20 k-points, spin-polarised): 42 to 44 s each on 4 vCPUs (Intel Xeon).", "Our DFT code, r²SCAN single point, 15 runs: from 5 s (28 atoms, 84 k-points, light settings) to 71 s (28 atoms, 72 k-points, spin-polarised, light settings) on 16 vCPUs, summing to 9.1 min.", "Our DFT code, r²SCAN relaxation, 2 runs (28 atoms): 18 s (40 k-points, 5 steps) and 41 s (72 k-points, 6 steps) on 16 vCPUs (Intel Xeon).", "Our DFT code, r²SCAN single point with band energies (28 atoms, 84 k-points, bands at 102 k-points): 86 s on 16 vCPUs (Intel Xeon).", "Our DFT code, r²SCAN single point with density of states (28 atoms, 63 k-points, 504-point k-mesh for the density of states): 40 s on 16 vCPUs (Intel Xeon).", "Our DFT code, r²SCAN+SOC single point with density of states (28 atoms, 63 k-points, 504-point k-mesh for the density of states): 2.7 min on 16 vCPUs (Intel Xeon).", "Together these used 4.1 vCPU-hours."]}}